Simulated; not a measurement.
{"formula": "NH4LiBeF4", "space_group": "Pna2_1", "property": "large polarons", "method": {"name": "r²SCAN, by Fröhlich's model and Feynman's solution of it, from the band masses, the Born charges and the vibrations at Γ", "program": "dft", "known_error": "In our tests on six simple semiconductors and halides, the electrons' coupling lay within 20% of the value that follows from measurements in five (listed by Devreese, arXiv:cond-mat/0004497) and was half of it in CuCl (whose measured phonon we took from memory), and holes, edges of d or f bands and compounds of Pb, Bi or Po weren't tested."}, "notes": ["Masses are in electron masses, at the polar phonons' energy from each band edge, and α is the Fröhlich coupling. The model leaves out short-range forces, which can trap a carrier whatever its α.", "The remaining notes are on the crystal's structure and ground state.", "The gap in r²SCAN is typically 20 to 30% too narrow, by our tests."], "values": {"electron_frohlich_coupling": 4.88, "electron_polaron_binding_meV": 293, "electron_polaron_mass_m_e": 2.4, "hole_frohlich_coupling": null, "hole_polaron_binding_meV": null, "hole_polaron_mass_m_e": null, "mean_longitudinal_polar_phonon_meV": 56}, "structure": {"cell": {"a": 8.693, "b": 8.954, "c": 5.108}, "sites": [["Li", "4a", 0.1906, 0.0856, 0], ["Be", "4a", 0.201, 0.9148, 0.5002], ["N", "4a", 0.0029, 0.7338, 0.0108], ["H", "4a", 0.002, 0.2321, 0.3202], ["H", "4a", 0.0103, 0.8254, 0.1298], ["H", "4a", 0.0953, 0.3245, 0.559], ["H", "4a", 0.0988, 0.6681, 0.0414], ["F", "4a", 0.0218, 0.909, 0.4978], ["F", "4a", 0.2395, 0.2698, 0.1224], ["F", "4a", 0.2421, 0.4322, 0.7123], ["F", "4a", 0.2454, 0.5529, 0.1609]], "relaxed_in": "r²SCAN", "starting_structure": "a calculated one from the Materials Cloud three-dimensional crystals database, as copied in the data set Massive Atomic Diversity"}, "ground_state": {"method": "r²SCAN", "program": "dft", "energy_above_hull_meV_per_atom": 0, "magnetic_order": "none"}, "notes_on_the_results": {"notes": ["ε∞ is 1.86 and ε₀ is 5.65, and 1/ε∞ − 1/ε₀, as a mean over directions, is 0.360. The longitudinal polar modes that screen most lie between 25 and 112 meV. One mean stands for them only roughly.", "Electrons, at Γ: the conductivity mass is 0.65, and α uses ⟨√m⟩² = 0.65. Summed over the polar modes, α is 4.88, and with a mean phonon of 56 meV the length √(ħ/2mω) is 10.3 Å. The polaron is bound by 293 meV, and its mass is 2.4.", "Holes, at Γ: their bands are flat in some direction, so they have no mass, and the model doesn't apply."]}, "run_times": {"this_property": ["r²SCAN DFPT Γ-point phonons, permittivity and Born charges with their ground state (44 atoms, 24 k-points, further k-points of its own for the field's response): 96 s on 16 vCPUs (AMD EPYC).", "r²SCAN single point with band energies (44 atoms, 24 k-points, bands at 56 k-points): 29 s on 16 vCPUs (AMD EPYC).", "Together these used 33 vCPU-minutes."]}}